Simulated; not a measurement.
{"formula": "K4(O2)3", "space_group": "Cc", "property": "orbital make-up of the electronic states", "method": {"name": "r²SCAN, with Löwdin's projections of the states", "program": "our DFT code", "known_error": "In our tests on 61 crystals, our DFT code and VASP agreed within 0.05 eV on a centre and 1 point on a share nine times in ten, but another choice of orbitals often changes a share by 10 to 60% of itself, and typically moves a centre by 0.1 eV, or by 0.3 for an early metal's d and 0.7 for a metal's p."}, "notes": ["Our DFT code projects the states on free atoms' orbitals, made orthogonal by Löwdin's method, and our own script averages over energy, so counts and shares are approximate.", "A shell's centre is the mean energy of the middle 80% of its filled states, over all its element's atoms, and its marks are the means around their 10% and 90% points. Its count includes its share of the bonds, so a formally empty shell has one too.", "What a shell has below the lowest energy that is counted, as in the 2s bands of N, O and F, is left out, so its count can be short.", "Energies are from the Fermi level, and states are counted down to −12 eV, or −17 for K 3p. A shell may have gaps between its marks, so its centre is a mean and needn't be a level. Weight in a distant band can pull a mark far out, and the centre too.", "Densities of states are of both spins, and are converged to about 5%, except beside narrow peaks and in dips. Those at the Fermi level are averaged over about 0.1 eV, so beside a steep edge they take in its tail.", "The empty d shell of K isn't projected on, though those of Ca, Sr and Ba are. So the other atoms' figures take in part of that weight, and can read up to about a fifth higher than they would beside one of those three.", "The rest of the states lies in shells that aren't named, such as most elements' outer s, or in no orbital, as between the atoms. Most metals' empty p shells aren't projected on, so their neighbours' counts and shares take in part of that weight.", "The remaining notes are on the crystal's structure and ground state.", "r²SCAN can give a metal moments that are too large, or that the real one lacks, and can choose the wrong order."], "caution": "The crystal's structure or ground state is in some doubt; see the notes after the results.", "structure": {"cell": {"a": 8.799, "b": 12.136, "c": 7.462, "beta": 122.61}, "sites": [["K", "4a", 0, 0.0006, 0], ["K", "4a", 0.0478, 0.446, 0.8857], ["K", "4a", 0.1421, 0.2497, 0.2805], ["K", "4a", 0.3096, 0.1978, 0.8959], ["O", "4a", 0.1606, 0.3651, 0.6199], ["O", "4a", 0.2602, 0.0309, 0.4153], ["O", "4a", 0.3316, 0.3624, 0.6558], ["O", "4a", 0.3644, 0.3569, 0.1786], ["O", "4a", 0.3656, 0.1024, 0.5834], ["O", "4a", 0.4758, 0.2844, 0.3403]], "relaxed_in": "r²SCAN", "starting_structure": "a calculated one, made by putting other elements into a structure from the Materials Project or the Crystallography Open Database and relaxing it with the learned potential PET-OMat"}, "values": {"filled_shells": {"K 3p": {"electrons_per_atom": 6.0, "centre_eV": -13.58, "lower_mark_eV": -13.8, "upper_mark_eV": -13.4}, "O 2p": {"electrons_per_atom": 4.4, "centre_eV": -4.07, "lower_mark_eV": -6.6, "upper_mark_eV": -0.6}}, "states_at_the_fermi_level_per_eV_per_atom": 0.43, "mean_states_per_eV_per_atom_in_ranges_from_the_fermi_level": {"−1.5 to 0 eV": 0.53, "−0.3 to 0 eV": 0.32, "0 to 0.3 eV": 0.67, "0 to 1.5 eV": 0.13}, "shares_at_the_fermi_level_percent": {"O 2p": 96, "the rest": 4}, "states_at_the_fermi_level_per_eV_per_atom_of_its_element": {"O 2p": 0.68}}, "ground_state": {"method": "r²SCAN", "program": "our DFT code", "energy_above_hull_meV_per_atom": 0, "magnetic_order": "ferromagnetic", "kind_of_order_is_decided_in_this_method": false}, "notes_on_the_results": {"notes": ["Within 1.5 eV of the Fermi level the density of states, per eV and atom and averaged over about 0.1 eV, is highest (1.15) at −0.75 eV. It stays above half of that from −0.97 to −0.38 eV. Within 1.5 eV of the Fermi level it is lowest (0.000) at the upper end of that range.", "The remaining notes are on the crystal's structure and ground state.", "The crystal's relaxation began in space group I-43d with 20 atoms in the primitive cell, and didn't keep that symmetry.", "The magnetic order is undecided, since the lowest states are too close to rank with confidence.", "The crystal's O₂ or O₃ groups have unpaired electrons, which r²SCAN spreads into a band. The superoxides of K, Rb and Cs are really insulators (Kováčik et al., 2012, arXiv:1206.1423), and this crystal may well be one too."]}, "run_times": {"this_property": ["Our DFT code, r²SCAN single point with density of states (40 atoms, 75 k-points, 540-point k-mesh for the density of states, spin-polarised): 15 min on 16 vCPUs (AMD EPYC)."]}}